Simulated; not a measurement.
{"material": "amorphous Ti₀.₇B₀.₃O₁.₅₉N₀.₁₈ on GaN", "family": "amorphous insulators on GaN and silicon carbide", "design": {"channel": "GaN", "host": "Ti", "guest": "B", "share": 0.3, "nitrogen": 0.1}, "what": "one periodic stack of amorphous Ti₀.₇B₀.₃O₁.₅₉N₀.₁₈ and GaN(0001), with two interfaces", "formula": "Ga120Ti30B13H18N129O75", "method": "Quenched from the melt with the learned potential PET-MAD, and partly relaxed in r²SCAN with the channel's inner planes held. The barriers use this stack's line-up, HSE06 edges for the channel, and dielectric-dependent PBE0 edges for the vibrating glass. The channel is two mirrored halves, whose backs are capped with hydrogen and face each other across a gap.", "check_against_measurements": {"summary": "Barriers for holes were compared with 18 photoemission values from three groups, mostly of simple oxides on GaN. A change of insulator within one group's values was 0.63 eV off, against 1.03 eV for predicting no change, but among the metal oxides alone it was hardly better than predicting no change. Barriers for electrons failed the same check (1.6 eV off, no better than no change), and oxynitrides, the interface's own dipole and the other properties are unchecked.", "properties": {"barrier for holes": {"bar": "missed, with an error in a change of 0.63 eV, where 0.5 was allowed and predicting no change gives 1.03", "least_change_taken_as_resolved": "0.65 eV"}}, "failed": {"barrier for electrons": "an error in a change of 1.63 eV, against a bar of 0.50 and 1.60 for predicting no change"}}, "known_limit": "Against 12 measured cases on GaN and SiC, ten of this method's conduction edges were within about 0.8 eV, as often high as low. MgO's was about 3 eV too low, and that of an oxide of Al and Ti 1.5 eV too high. So a change in the barrier for electrons between insulators was no better than predicting none.", "caveats": ["By our own rule, a cell is partly crystallised if its cations' strongest Bragg peak is over half a perfect crystal's. Glassy ones have 0.15 to 0.4 of it, and some lie between.", "The hybrid's gaps of these glasses can miss those of real films by about 2 eV either way. Silica's is 9.9 eV against a measured 8.9 (Afanas'ev and Stesmans, 2000), and MgO's barriers on GaN are 2.3 eV for holes and 0.1 for electrons, against a measured 1.2 and 2.8 (Supardan and colleagues, 2019)."], "against_photoemission": "This very pair wasn't compared. In the check's TiO₂ on GaN, the insulator's conduction edge over the channel's valence edge is 0.53 eV above one group's measured value, and the barrier for holes is 0.34 eV above one group's measured value. Nitrogen moves the valence edge, and this design may miss by another amount.", "quench_ps": 13.8, "partly_crystallised": false, "strongest_bragg_peak_of_the_cations": 0.219, "barriers_ev": {"electrons": 0.669, "holes": 0.819}, "r2scan_gap_at_one_k_point_ev": 2.264, "largest_force_left_ev_angstrom": 0.061, "structure_from_learned_potential": {"lattice_angstrom": [[9.567, 5.524, 0.0], [-9.567, 5.524, 0.0], [0.0, 0.0, 45.612]], "sites_fractional": [["Ga", 0.9996, 0.5016, 0.6136], ["Ga", 0.1664, 0.8352, 0.6148], ["Ga", 0.9962, 0.0015, 0.614], ["Ga", 0.1681, 0.3367, 0.6143], ["Ga", 0.3327, 0.6662, 0.6139], ["Ga", 0.3245, 0.161, 0.6155], ["Ga", 0.4988, 0.4993, 0.6143], ["Ga", 0.6653, 0.8328, 0.6171], ["Ga", 0.499, 0.0012, 0.6157], ["Ga", 0.6628, 0.3308, 0.6164], ["Ga", 0.8364, 0.6698, 0.6148], ["Ga", 0.8371, 0.1676, 0.6134], ["N", 0.1661, 0.6681, 0.6005], ["N", 0.333, 0.0002, 0.6008], ["N", 0.1631, 0.1688, 0.6007], ["N", 0.3338, 0.501, 0.6], ["N", 0.5001, 0.8346, 0.602], ["N", 0.4947, 0.3293, 0.6021], ["N", 0.667, 0.667, 0.602], ["N", 0.8271, 0.997, 0.6002], ["N", 0.6686, 0.1674, 0.6017], ["N", 0.8296, 0.4981, 0.6019], ["N", 0.0019, 0.8378, 0.6007], ["N", 0.0014, 0.3359, 0.6001], ["Ga", 0.1668, 0.6671, 0.5579], ["Ga", 0.3333, 1.0, 0.5583], ["Ga", 0.1663, 0.167, 0.5581], ["Ga", 0.3332, 0.5, 0.5577], ["Ga", 0.5007, 0.834, 0.5587], ["Ga", 0.4991, 0.3324, 0.5587], ["Ga", 0.6669, 0.6673, 0.5587], ["Ga", 0.832, 0.9991, 0.5579], ["Ga", 0.6669, 0.1668, 0.5586], ["Ga", 0.8324, 0.4994, 0.5585], ["Ga", 0.0007, 0.8341, 0.5581], ["Ga", 0.0005, 0.3337, 0.5577], ["N", 0.0, 0.5, 0.5442], ["N", 0.1667, 0.8333, 0.5442], ["N", 0.0, 0.0, 0.5442], ["N", 0.1667, 0.3333, 0.5442], ["N", 0.3333, 0.6667, 0.5442], ["N", 0.3333, 0.1667, 0.5442], ["N", 0.5, 0.5, 0.5442], ["N", 0.6667, 0.8333, 0.5442], ["N", 0.5, 0.0, 0.5442], ["N", 0.6667, 0.3333, 0.5442], ["N", 0.8333, 0.6667, 0.5442], ["N", 0.8333, 0.1667, 0.5442], ["Ga", 0.0, 0.5, 0.5013], ["Ga", 0.1667, 0.8333, 0.5013], ["Ga", 0.0, 0.0, 0.5013], ["Ga", 0.1667, 0.3333, 0.5013], ["Ga", 0.3333, 0.6667, 0.5013], ["Ga", 0.3333, 0.1667, 0.5013], ["Ga", 0.5, 0.5, 0.5013], ["Ga", 0.6667, 0.8333, 0.5013], ["Ga", 0.5, 0.0, 0.5013], ["Ga", 0.6667, 0.3333, 0.5013], ["Ga", 0.8333, 0.6667, 0.5013], ["Ga", 0.8333, 0.1667, 0.5013], ["N", 0.1667, 0.6667, 0.4872], ["N", 0.3333, 1.0, 0.4872], ["N", 0.1667, 0.1667, 0.4872], ["N", 0.3333, 0.5, 0.4872], ["N", 0.5, 0.8333, 0.4872], ["N", 0.5, 0.3333, 0.4872], ["N", 0.6667, 0.6667, 0.4872], ["N", 0.8333, 1.0, 0.4872], ["N", 0.6667, 0.1667, 0.4872], ["N", 0.8333, 0.5, 0.4872], ["N", 0.0, 0.8333, 0.4872], ["N", 1.0, 0.3333, 0.4872], ["Ga", 0.1667, 0.6667, 0.4443], ["Ga", 0.3333, 1.0, 0.4443], ["Ga", 0.1667, 0.1667, 0.4443], ["Ga", 0.3333, 0.5, 0.4443], ["Ga", 0.5, 0.8333, 0.4443], ["Ga", 0.5, 0.3333, 0.4443], ["Ga", 0.6667, 0.6667, 0.4443], ["Ga", 0.8333, 1.0, 0.4443], ["Ga", 0.6667, 0.1667, 0.4443], ["Ga", 0.8333, 0.5, 0.4443], ["Ga", 0.0, 0.8333, 0.4443], ["Ga", 1.0, 0.3333, 0.4443], ["N", 0.0, 0.5, 0.4303], ["N", 0.1667, 0.8333, 0.4303], ["N", 0.0, 0.0, 0.4303], ["N", 0.1667, 0.3333, 0.4303], ["N", 0.3333, 0.6667, 0.4303], ["N", 0.3333, 0.1667, 0.4303], ["N", 0.5, 0.5, 0.4303], ["N", 0.6667, 0.8333, 0.4303], ["N", 0.5, 0.0, 0.4303], ["N", 0.6667, 0.3333, 0.4303], ["N", 0.8333, 0.6667, 0.4303], ["N", 0.8333, 0.1667, 0.4303], ["Ga", 0.0, 0.5, 0.3874], ["Ga", 0.1667, 0.8333, 0.3874], ["Ga", 0.0, 0.0, 0.3874], ["Ga", 0.1667, 0.3333, 0.3874], ["Ga", 0.3333, 0.6667, 0.3874], ["Ga", 0.3333, 0.1667, 0.3874], ["Ga", 0.5, 0.5, 0.3874], ["Ga", 0.6667, 0.8333, 0.3874], ["Ga", 0.5, 0.0, 0.3874], ["Ga", 0.6667, 0.3333, 0.3874], ["Ga", 0.8333, 0.6667, 0.3874], ["Ga", 0.8333, 0.1667, 0.3874], ["N", 0.1667, 0.6667, 0.3733], ["N", 0.3333, 1.0, 0.3733], ["N", 0.1667, 0.1667, 0.3733], ["N", 0.3333, 0.5, 0.3733], ["N", 0.5, 0.8333, 0.3733], ["N", 0.5, 0.3333, 0.3733], ["N", 0.6667, 0.6667, 0.3733], ["N", 0.8333, 1.0, 0.3733], ["N", 0.6667, 0.1667, 0.3733], ["N", 0.8333, 0.5, 0.3733], ["N", 0.0, 0.8333, 0.3733], ["N", 1.0, 0.3333, 0.3733], ["H", 0.3333, 1.0, 0.351], ["H", 0.1667, 0.1667, 0.351], ["H", 0.3333, 0.5, 0.351], ["H", 0.5, 0.8333, 0.351], ["H", 0.6667, 0.6667, 0.351], ["H", 0.6667, 0.1667, 0.351], ["H", 0.8333, 0.5, 0.351], ["H", 0.0, 0.8333, 0.351], ["H", 1.0, 0.3333, 0.351], ["Ga", 0.9967, 0.4993, 0.9982], ["Ga", 0.1672, 0.8319, 0.0006], ["Ga", 0.006, 0.0085, 0.9991], ["Ga", 0.1613, 0.337, 0.004], ["Ga", 0.3291, 0.6675, 0.0001], ["Ga", 0.3276, 0.1654, 0.0002], ["Ga", 0.4922, 0.5032, 0.9996], ["Ga", 0.6702, 0.8326, 0.9988], ["Ga", 0.4974, 0.9989, 0.0002], ["Ga", 0.6644, 0.3333, 0.9984], ["Ga", 0.8311, 0.6643, 0.0014], ["Ga", 0.8283, 0.1635, 0.9996], ["N", 0.1606, 0.6618, 0.0146], ["N", 0.3331, 0.0017, 0.0143], ["N", 0.1668, 0.1724, 0.016], ["N", 0.3322, 0.5042, 0.0158], ["N", 0.5027, 0.8335, 0.013], ["N", 0.4982, 0.3361, 0.0118], ["N", 0.6632, 0.6652, 0.014], ["N", 0.8333, 0.0001, 0.0136], ["N", 0.664, 0.1673, 0.0135], ["N", 0.83, 0.4955, 0.0143], ["N", 0.0002, 0.8365, 0.0129], ["N", 0.9885, 0.3305, 0.0142], ["Ga", 0.1655, 0.6652, 0.0569], ["Ga", 0.3336, 0.0003, 0.057], ["Ga", 0.1667, 0.167, 0.0578], ["Ga", 0.3342, 0.5013, 0.0577], ["Ga", 0.5008, 0.8332, 0.0563], ["Ga", 0.5003, 0.3341, 0.056], ["Ga", 0.666, 0.6666, 0.0568], ["Ga", 0.8335, 0.0, 0.0565], ["Ga", 0.6667, 0.1671, 0.0565], ["Ga", 0.8332, 0.4987, 0.0568], ["Ga", 0.0004, 0.8342, 0.0564], ["Ga", 0.9975, 0.3333, 0.057], ["N", 0.0, 0.5, 0.071], ["N", 0.1667, 0.8333, 0.071], ["N", 0.0, 0.0, 0.071], ["N", 0.1667, 0.3333, 0.071], ["N", 0.3333, 0.6667, 0.071], ["N", 0.3333, 0.1667, 0.071], ["N", 0.5, 0.5, 0.071], ["N", 0.6667, 0.8333, 0.071], ["N", 0.5, 0.0, 0.071], ["N", 0.6667, 0.3333, 0.071], ["N", 0.8333, 0.6667, 0.071], ["N", 0.8333, 0.1667, 0.071], ["Ga", 0.0, 0.5, 0.1139], ["Ga", 0.1667, 0.8333, 0.1139], ["Ga", 0.0, 0.0, 0.1139], ["Ga", 0.1667, 0.3333, 0.1139], ["Ga", 0.3333, 0.6667, 0.1139], ["Ga", 0.3333, 0.1667, 0.1139], ["Ga", 0.5, 0.5, 0.1139], ["Ga", 0.6667, 0.8333, 0.1139], ["Ga", 0.5, 0.0, 0.1139], ["Ga", 0.6667, 0.3333, 0.1139], ["Ga", 0.8333, 0.6667, 0.1139], ["Ga", 0.8333, 0.1667, 0.1139], ["N", 0.1667, 0.6667, 0.1279], ["N", 0.3333, 1.0, 0.1279], ["N", 0.1667, 0.1667, 0.1279], ["N", 0.3333, 0.5, 0.1279], ["N", 0.5, 0.8333, 0.1279], ["N", 0.5, 0.3333, 0.1279], ["N", 0.6667, 0.6667, 0.1279], ["N", 0.8333, 1.0, 0.1279], ["N", 0.6667, 0.1667, 0.1279], ["N", 0.8333, 0.5, 0.1279], ["N", 0.0, 0.8333, 0.1279], ["N", 1.0, 0.3333, 0.1279], ["Ga", 0.1667, 0.6667, 0.1708], ["Ga", 0.3333, 1.0, 0.1708], ["Ga", 0.1667, 0.1667, 0.1708], ["Ga", 0.3333, 0.5, 0.1708], ["Ga", 0.5, 0.8333, 0.1708], ["Ga", 0.5, 0.3333, 0.1708], ["Ga", 0.6667, 0.6667, 0.1708], ["Ga", 0.8333, 1.0, 0.1708], ["Ga", 0.6667, 0.1667, 0.1708], ["Ga", 0.8333, 0.5, 0.1708], ["Ga", 0.0, 0.8333, 0.1708], ["Ga", 1.0, 0.3333, 0.1708], ["N", 0.0, 0.5, 0.1849], ["N", 0.1667, 0.8333, 0.1849], ["N", 0.0, 0.0, 0.1849], ["N", 0.1667, 0.3333, 0.1849], ["N", 0.3333, 0.6667, 0.1849], ["N", 0.3333, 0.1667, 0.1849], ["N", 0.5, 0.5, 0.1849], ["N", 0.6667, 0.8333, 0.1849], ["N", 0.5, 0.0, 0.1849], ["N", 0.6667, 0.3333, 0.1849], ["N", 0.8333, 0.6667, 0.1849], ["N", 0.8333, 0.1667, 0.1849], ["Ga", 0.0, 0.5, 0.2278], ["Ga", 0.1667, 0.8333, 0.2278], ["Ga", 0.0, 0.0, 0.2278], ["Ga", 0.1667, 0.3333, 0.2278], ["Ga", 0.3333, 0.6667, 0.2278], ["Ga", 0.3333, 0.1667, 0.2278], ["Ga", 0.5, 0.5, 0.2278], ["Ga", 0.6667, 0.8333, 0.2278], ["Ga", 0.5, 0.0, 0.2278], ["Ga", 0.6667, 0.3333, 0.2278], ["Ga", 0.8333, 0.6667, 0.2278], ["Ga", 0.8333, 0.1667, 0.2278], ["N", 0.1667, 0.6667, 0.2418], ["N", 0.3333, 1.0, 0.2418], ["N", 0.1667, 0.1667, 0.2418], ["N", 0.3333, 0.5, 0.2418], ["N", 0.5, 0.8333, 0.2418], ["N", 0.5, 0.3333, 0.2418], ["N", 0.6667, 0.6667, 0.2418], ["N", 0.8333, 1.0, 0.2418], ["N", 0.6667, 0.1667, 0.2418], ["N", 0.8333, 0.5, 0.2418], ["N", 0.0, 0.8333, 0.2418], ["N", 1.0, 0.3333, 0.2418], ["H", 0.3333, 1.0, 0.2642], ["H", 0.1667, 0.1667, 0.2642], ["H", 0.3333, 0.5, 0.2642], ["H", 0.5, 0.8333, 0.2642], ["H", 0.6667, 0.6667, 0.2642], ["H", 0.6667, 0.1667, 0.2642], ["H", 0.8333, 0.5, 0.2642], ["H", 0.0, 0.8333, 0.2642], ["H", 1.0, 0.3333, 0.2642], ["B", 0.6079, 0.3262, 0.9313], ["B", 0.5718, 0.0826, 0.8306], ["O", 0.3405, 0.7988, 0.706], ["O", 0.64, 0.1455, 0.8041], ["O", 0.3267, 0.6967, 0.9602], ["O", 0.4312, 0.393, 0.7625], ["O", 0.0933, 0.8111, 0.758], ["O", 0.314, 0.3316, 0.8193], ["O", 0.5139, 0.005, 0.9596], ["O", 0.962, 0.9561, 0.7626], ["Ti", 0.2697, 0.714, 0.8863], ["Ti", 0.8615, 0.2733, 0.8535], ["O", 0.7531, 0.6926, 0.9058], ["Ti", 0.8612, 0.0023, 0.9407], ["O", 0.1122, 0.9875, 0.696], ["O", 0.1794, 0.4077, 0.7821], ["Ti", 0.2789, 0.4653, 0.9396], ["O", 0.3003, 0.8108, 0.9189], ["O", 0.6341, 0.3063, 0.6563], ["O", 0.2911, 0.162, 0.9612], ["O", 0.8933, 0.1827, 0.6534], ["B", 0.8607, 0.6718, 0.8959], ["N", 0.0341, 0.0746, 0.9593], ["N", 0.4447, 0.735, 0.8741], ["O", 0.1786, 0.6454, 0.7505], ["O", 0.9139, 0.3401, 0.7084], ["O", 0.951, 0.1198, 0.6965], ["Ti", 0.0073, 0.5231, 0.7267], ["O", 0.4111, 0.6302, 0.8243], ["O", 0.7246, 0.8318, 0.9584], ["O", 0.4217, 0.511, 0.8677], ["Ti", 0.3497, 0.5064, 0.6771], ["O", 0.9974, 0.2038, 0.7466], ["O", 0.7728, 0.168, 0.7626], ["O", 0.7485, 0.9015, 0.8553], ["O", 0.0466, 0.6823, 0.7015], ["O", 0.8735, 0.6906, 0.654], ["B", 0.4293, 0.6265, 0.8545], ["O", 0.9563, 0.9981, 0.6535], ["N", 0.4638, 0.1307, 0.8416], ["O", 0.0728, 0.5834, 0.8752], ["Ti", 0.6645, 0.7946, 0.6954], ["O", 0.1147, 0.0629, 0.8495], ["O", 0.5635, 0.353, 0.717], ["O", 0.0999, 0.8305, 0.8128], ["O", 0.36, 0.1301, 0.6988], ["Ti", 0.3176, 0.9309, 0.8256], ["O", 0.66, 0.8306, 0.6578], ["O", 0.1995, 0.5306, 0.9124], ["Ti", 0.0034, 0.4896, 0.9104], ["O", 0.098, 0.5972, 0.8198], ["O", 0.8055, 0.1344, 0.9573], ["O", 0.0182, 0.4962, 0.6544], ["Ti", 0.9731, 0.79, 0.6839], ["N", 0.8057, 0.621, 0.9613], ["O", 0.8783, 0.6102, 0.8073], ["Ti", 0.6454, 0.1112, 0.9354], ["N", 0.1784, 0.5244, 0.7024], ["Ti", 0.3534, 0.4803, 0.7924], ["B", 0.8925, 0.5806, 0.9455], ["B", 0.6657, 0.0823, 0.7814], ["O", 0.9257, 0.988, 0.9055], ["O", 0.7556, 0.3723, 0.8447], ["B", 0.9315, 0.0913, 0.6668], ["O", 0.6728, 0.1245, 0.8567], ["O", 0.8249, 0.7855, 0.7033], ["O", 0.9655, 0.5154, 0.957], ["Ti", 0.0784, 0.6593, 0.7854], ["O", 0.2801, 0.0698, 0.8027], ["O", 0.59, 0.2286, 0.909], ["Ti", 0.4555, 0.7973, 0.7971], ["Ti", 0.0335, 0.0728, 0.7322], ["O", 0.2099, 0.1249, 0.748], ["O", 0.9216, 0.7251, 0.8694], ["O", 0.4717, 0.5433, 0.9589], ["O", 0.655, 0.9968, 0.9077], ["O", 0.819, 0.5142, 0.7248], ["Ti", 0.3648, 0.2688, 0.7281], ["B", 0.2375, 0.0705, 0.6813], ["O", 0.576, 0.5351, 0.7997], ["O", 0.1973, 0.824, 0.9619], ["Ti", 0.6058, 0.918, 0.8688], ["B", 0.5499, 0.4342, 0.7793], ["Ti", 0.2091, 0.7057, 0.678], ["O", 0.2168, 0.281, 0.9302], ["O", 0.4916, 0.0188, 0.6557], ["Ti", 0.2917, 0.1777, 0.8359], ["O", 0.4771, 0.6453, 0.7055], ["N", 0.4977, 0.924, 0.8315], ["B", 0.1818, 0.17, 0.9496], ["O", 0.4738, 0.5, 0.6545], ["N", 0.9614, 0.4672, 0.7666], ["Ti", 0.5794, 0.2716, 0.8669], ["O", 0.3216, 0.6497, 0.6546], ["O", 0.2524, 0.1044, 0.6528], ["N", 0.2358, 0.833, 0.8596], ["O", 0.4023, 0.2857, 0.8722], ["Ti", 0.7149, 0.4794, 0.816], ["O", 0.9307, 0.2921, 0.8167], ["O", 0.1791, 0.3593, 0.6557], ["O", 0.5961, 0.9417, 0.7767], ["Ti", 0.5373, 0.1602, 0.6798], ["Ti", 0.7952, 0.1379, 0.722], ["Ti", 0.663, 0.6223, 0.9403], ["B", 0.4736, 0.4251, 0.8639], ["Ti", 0.1139, 0.9486, 0.7786], ["O", 0.6521, 0.1523, 0.7075], ["Ti", 0.0353, 0.3732, 0.6766], ["O", 0.3018, 0.3503, 0.7064], ["O", 0.6343, 0.378, 0.7806], ["O", 0.1648, 0.8166, 0.6553], ["Ti", 0.9406, 0.0118, 0.8665], ["Ti", 0.0535, 0.7051, 0.8461], ["O", 0.16, 0.417, 0.9683], ["B", 0.6925, 0.4313, 0.7219], ["O", 0.5888, 0.4336, 0.9264], ["O", 0.3042, 0.8138, 0.7922], ["N", 0.9067, 0.5947, 0.9144], ["O", 0.7054, 0.9476, 0.7173], ["B", 0.2764, 0.7787, 0.9486], ["O", 0.4136, 0.6512, 0.7677], ["O", 0.656, 0.2941, 0.9568], ["O", 0.8827, 0.3286, 0.8946], ["Ti", 0.9788, 0.3187, 0.7782], ["O", 0.6053, 0.4615, 0.8543], ["O", 0.9475, 0.1726, 0.8636], ["Ti", 0.3249, 0.6578, 0.7298]]}, "structure_after_r2scan": {"lattice_angstrom": [[9.567, 5.524, 0.0], [-9.567, 5.524, 0.0], [0.0, 0.0, 45.612]], "sites_fractional": [["Ga", 0.0035, 0.5015, 0.6143], ["Ga", 0.1703, 0.8349, 0.6154], ["Ga", 0.9996, 0.0015, 0.6143], ["Ga", 0.1716, 0.3367, 0.6144], ["Ga", 0.3361, 0.6658, 0.6139], ["Ga", 0.3274, 0.1602, 0.6156], ["Ga", 0.5024, 0.4988, 0.6139], ["Ga", 0.6687, 0.8328, 0.6171], ["Ga", 0.5022, 0.0012, 0.6156], ["Ga", 0.6654, 0.3304, 0.6167], ["Ga", 0.8401, 0.6697, 0.6151], ["Ga", 0.8402, 0.1675, 0.6139], ["N", 0.1692, 0.6677, 0.6006], ["N", 0.3359, 0.9997, 0.6008], ["N", 0.1663, 0.1687, 0.6008], ["N", 0.337, 0.5009, 0.5999], ["N", 0.5033, 0.8345, 0.602], ["N", 0.4976, 0.3284, 0.6019], ["N", 0.671, 0.6674, 0.6019], ["N", 0.8304, 0.9974, 0.6004], ["N", 0.6719, 0.1675, 0.6019], ["N", 0.8333, 0.4979, 0.6022], ["N", 0.0056, 0.8379, 0.6009], ["N", 0.0046, 0.336, 0.6004], ["Ga", 0.1671, 0.6671, 0.5581], ["Ga", 0.3336, 0.9998, 0.5584], ["Ga", 0.1667, 0.1671, 0.5582], ["Ga", 0.3335, 0.4999, 0.5577], ["Ga", 0.5011, 0.834, 0.5588], ["Ga", 0.4994, 0.332, 0.5587], ["Ga", 0.6676, 0.6675, 0.5587], ["Ga", 0.8323, 0.9992, 0.5581], ["Ga", 0.6673, 0.1668, 0.5587], ["Ga", 0.8329, 0.4994, 0.5588], ["Ga", 0.0012, 0.8343, 0.5583], ["Ga", 0.0009, 0.3338, 0.5579], ["N", 0.0, 0.5, 0.5442], ["N", 0.1667, 0.8333, 0.5442], ["N", 0.0, 0.0, 0.5442], ["N", 0.1667, 0.3333, 0.5442], ["N", 0.3333, 0.6667, 0.5442], ["N", 0.3333, 0.1667, 0.5442], ["N", 0.5, 0.5, 0.5442], ["N", 0.6667, 0.8333, 0.5442], ["N", 0.5, 0.0, 0.5442], ["N", 0.6667, 0.3333, 0.5442], ["N", 0.8333, 0.6667, 0.5442], ["N", 0.8333, 0.1667, 0.5442], ["Ga", 0.0, 0.5, 0.5013], ["Ga", 0.1667, 0.8333, 0.5013], ["Ga", 0.0, 0.0, 0.5013], ["Ga", 0.1667, 0.3333, 0.5013], ["Ga", 0.3333, 0.6667, 0.5013], ["Ga", 0.3333, 0.1667, 0.5013], ["Ga", 0.5, 0.5, 0.5013], ["Ga", 0.6667, 0.8333, 0.5013], ["Ga", 0.5, 0.0, 0.5013], ["Ga", 0.6667, 0.3333, 0.5013], ["Ga", 0.8333, 0.6667, 0.5013], ["Ga", 0.8333, 0.1667, 0.5013], ["N", 0.1667, 0.6667, 0.4872], ["N", 0.3333, 1.0, 0.4872], ["N", 0.1667, 0.1667, 0.4872], ["N", 0.3333, 0.5, 0.4872], ["N", 0.5, 0.8333, 0.4872], ["N", 0.5, 0.3333, 0.4872], ["N", 0.6667, 0.6667, 0.4872], ["N", 0.8333, 1.0, 0.4872], ["N", 0.6667, 0.1667, 0.4872], ["N", 0.8333, 0.5, 0.4872], ["N", 0.0, 0.8333, 0.4872], ["N", 1.0, 0.3333, 0.4872], ["Ga", 0.1667, 0.6667, 0.4443], ["Ga", 0.3333, 1.0, 0.4443], ["Ga", 0.1667, 0.1667, 0.4443], ["Ga", 0.3333, 0.5, 0.4443], ["Ga", 0.5, 0.8333, 0.4443], ["Ga", 0.5, 0.3333, 0.4443], ["Ga", 0.6667, 0.6667, 0.4443], ["Ga", 0.8333, 1.0, 0.4443], ["Ga", 0.6667, 0.1667, 0.4443], ["Ga", 0.8333, 0.5, 0.4443], ["Ga", 0.0, 0.8333, 0.4443], ["Ga", 1.0, 0.3333, 0.4443], ["N", 0.0, 0.5, 0.4303], ["N", 0.1667, 0.8333, 0.4303], ["N", 0.0, 0.0, 0.4303], ["N", 0.1667, 0.3333, 0.4303], ["N", 0.3333, 0.6667, 0.4303], ["N", 0.3333, 0.1667, 0.4303], ["N", 0.5, 0.5, 0.4303], ["N", 0.6667, 0.8333, 0.4303], ["N", 0.5, 0.0, 0.4303], ["N", 0.6667, 0.3333, 0.4303], ["N", 0.8333, 0.6667, 0.4303], ["N", 0.8333, 0.1667, 0.4303], ["Ga", 0.0, 0.5, 0.3874], ["Ga", 0.1667, 0.8333, 0.3874], ["Ga", 0.0, 0.0, 0.3874], ["Ga", 0.1667, 0.3333, 0.3874], ["Ga", 0.3333, 0.6667, 0.3874], ["Ga", 0.3333, 0.1667, 0.3874], ["Ga", 0.5, 0.5, 0.3874], ["Ga", 0.6667, 0.8333, 0.3874], ["Ga", 0.5, 0.0, 0.3874], ["Ga", 0.6667, 0.3333, 0.3874], ["Ga", 0.8333, 0.6667, 0.3874], ["Ga", 0.8333, 0.1667, 0.3874], ["N", 0.1667, 0.6667, 0.3733], ["N", 0.3333, 1.0, 0.3733], ["N", 0.1667, 0.1667, 0.3733], ["N", 0.3333, 0.5, 0.3733], ["N", 0.5, 0.8333, 0.3733], ["N", 0.5, 0.3333, 0.3733], ["N", 0.6667, 0.6667, 0.3733], ["N", 0.8333, 1.0, 0.3733], ["N", 0.6667, 0.1667, 0.3733], ["N", 0.8333, 0.5, 0.3733], ["N", 0.0, 0.8333, 0.3733], ["N", 1.0, 0.3333, 0.3733], ["H", 0.3333, 1.0, 0.351], ["H", 0.1667, 0.1667, 0.351], ["H", 0.3333, 0.5, 0.351], ["H", 0.5, 0.8333, 0.351], ["H", 0.6667, 0.6667, 0.351], ["H", 0.6667, 0.1667, 0.351], ["H", 0.8333, 0.5, 0.351], ["H", 0.0, 0.8333, 0.351], ["H", 1.0, 0.3333, 0.351], ["Ga", 0.9966, 0.499, 0.9984], ["Ga", 0.1678, 0.8314, 0.0001], ["Ga", 0.0071, 0.0086, 0.9992], ["Ga", 0.1621, 0.3369, 0.0039], ["Ga", 0.3296, 0.6674, 0.9998], ["Ga", 0.3284, 0.1648, 0.0001], ["Ga", 0.4921, 0.5023, 0.9995], ["Ga", 0.6706, 0.8314, 0.9988], ["Ga", 0.498, 0.9983, 0.0004], ["Ga", 0.6649, 0.3325, 0.9985], ["Ga", 0.8313, 0.6636, 0.0013], ["Ga", 0.8284, 0.1624, 0.9994], ["N", 0.1612, 0.6616, 0.0146], ["N", 0.3334, 0.0009, 0.0142], ["N", 0.168, 0.1726, 0.0159], ["N", 0.3324, 0.5043, 0.0156], ["N", 0.5032, 0.8329, 0.0131], ["N", 0.4986, 0.3355, 0.0119], ["N", 0.6633, 0.6642, 0.0141], ["N", 0.8341, 0.9997, 0.0135], ["N", 0.6647, 0.1666, 0.0135], ["N", 0.8305, 0.495, 0.0144], ["N", 0.001, 0.8361, 0.0128], ["N", 0.9893, 0.3303, 0.014], ["Ga", 0.1656, 0.6653, 0.0568], ["Ga", 0.3335, 0.0002, 0.0569], ["Ga", 0.1668, 0.167, 0.0577], ["Ga", 0.3342, 0.5015, 0.0576], ["Ga", 0.5009, 0.8331, 0.0563], ["Ga", 0.5002, 0.334, 0.0559], ["Ga", 0.6659, 0.6665, 0.0568], ["Ga", 0.8335, 1.0, 0.0564], ["Ga", 0.6668, 0.167, 0.0565], ["Ga", 0.8331, 0.4986, 0.0568], ["Ga", 0.0005, 0.8341, 0.0563], ["Ga", 0.9974, 0.3332, 0.0569], ["N", 0.0, 0.5, 0.071], ["N", 0.1667, 0.8333, 0.071], ["N", 0.0, 0.0, 0.071], ["N", 0.1667, 0.3333, 0.071], ["N", 0.3333, 0.6667, 0.071], ["N", 0.3333, 0.1667, 0.071], ["N", 0.5, 0.5, 0.071], ["N", 0.6667, 0.8333, 0.071], ["N", 0.5, 0.0, 0.071], ["N", 0.6667, 0.3333, 0.071], ["N", 0.8333, 0.6667, 0.071], ["N", 0.8333, 0.1667, 0.071], ["Ga", 0.0, 0.5, 0.1139], ["Ga", 0.1667, 0.8333, 0.1139], ["Ga", 0.0, 0.0, 0.1139], ["Ga", 0.1667, 0.3333, 0.1139], ["Ga", 0.3333, 0.6667, 0.1139], ["Ga", 0.3333, 0.1667, 0.1139], ["Ga", 0.5, 0.5, 0.1139], ["Ga", 0.6667, 0.8333, 0.1139], ["Ga", 0.5, 0.0, 0.1139], ["Ga", 0.6667, 0.3333, 0.1139], ["Ga", 0.8333, 0.6667, 0.1139], ["Ga", 0.8333, 0.1667, 0.1139], ["N", 0.1667, 0.6667, 0.1279], ["N", 0.3333, 1.0, 0.1279], ["N", 0.1667, 0.1667, 0.1279], ["N", 0.3333, 0.5, 0.1279], ["N", 0.5, 0.8333, 0.1279], ["N", 0.5, 0.3333, 0.1279], ["N", 0.6667, 0.6667, 0.1279], ["N", 0.8333, 1.0, 0.1279], ["N", 0.6667, 0.1667, 0.1279], ["N", 0.8333, 0.5, 0.1279], ["N", 0.0, 0.8333, 0.1279], ["N", 1.0, 0.3333, 0.1279], ["Ga", 0.1667, 0.6667, 0.1708], ["Ga", 0.3333, 1.0, 0.1708], ["Ga", 0.1667, 0.1667, 0.1708], ["Ga", 0.3333, 0.5, 0.1708], ["Ga", 0.5, 0.8333, 0.1708], ["Ga", 0.5, 0.3333, 0.1708], ["Ga", 0.6667, 0.6667, 0.1708], ["Ga", 0.8333, 1.0, 0.1708], ["Ga", 0.6667, 0.1667, 0.1708], ["Ga", 0.8333, 0.5, 0.1708], ["Ga", 0.0, 0.8333, 0.1708], ["Ga", 1.0, 0.3333, 0.1708], ["N", 0.0, 0.5, 0.1849], ["N", 0.1667, 0.8333, 0.1849], ["N", 0.0, 0.0, 0.1849], ["N", 0.1667, 0.3333, 0.1849], ["N", 0.3333, 0.6667, 0.1849], ["N", 0.3333, 0.1667, 0.1849], ["N", 0.5, 0.5, 0.1849], ["N", 0.6667, 0.8333, 0.1849], ["N", 0.5, 0.0, 0.1849], ["N", 0.6667, 0.3333, 0.1849], ["N", 0.8333, 0.6667, 0.1849], ["N", 0.8333, 0.1667, 0.1849], ["Ga", 0.0, 0.5, 0.2278], ["Ga", 0.1667, 0.8333, 0.2278], ["Ga", 0.0, 0.0, 0.2278], ["Ga", 0.1667, 0.3333, 0.2278], ["Ga", 0.3333, 0.6667, 0.2278], ["Ga", 0.3333, 0.1667, 0.2278], ["Ga", 0.5, 0.5, 0.2278], ["Ga", 0.6667, 0.8333, 0.2278], ["Ga", 0.5, 0.0, 0.2278], ["Ga", 0.6667, 0.3333, 0.2278], ["Ga", 0.8333, 0.6667, 0.2278], ["Ga", 0.8333, 0.1667, 0.2278], ["N", 0.1667, 0.6667, 0.2418], ["N", 0.3333, 1.0, 0.2418], ["N", 0.1667, 0.1667, 0.2418], ["N", 0.3333, 0.5, 0.2418], ["N", 0.5, 0.8333, 0.2418], ["N", 0.5, 0.3333, 0.2418], ["N", 0.6667, 0.6667, 0.2418], ["N", 0.8333, 1.0, 0.2418], ["N", 0.6667, 0.1667, 0.2418], ["N", 0.8333, 0.5, 0.2418], ["N", 0.0, 0.8333, 0.2418], ["N", 1.0, 0.3333, 0.2418], ["H", 0.3333, 1.0, 0.2642], ["H", 0.1667, 0.1667, 0.2642], ["H", 0.3333, 0.5, 0.2642], ["H", 0.5, 0.8333, 0.2642], ["H", 0.6667, 0.6667, 0.2642], ["H", 0.6667, 0.1667, 0.2642], ["H", 0.8333, 0.5, 0.2642], ["H", 0.0, 0.8333, 0.2642], ["H", 1.0, 0.3333, 0.2642], ["B", 0.6066, 0.3202, 0.9319], ["B", 0.5718, 0.0727, 0.8314], ["O", 0.3502, 0.7925, 0.7063], ["O", 0.6404, 0.1383, 0.805], ["O", 0.3257, 0.6947, 0.9599], ["O", 0.4385, 0.3886, 0.7627], ["O", 0.1081, 0.8069, 0.7566], ["O", 0.3176, 0.3204, 0.8192], ["O", 0.5099, 0.9991, 0.9598], ["O", 0.9672, 0.945, 0.7614], ["Ti", 0.2655, 0.7072, 0.8862], ["Ti", 0.8576, 0.2632, 0.8551], ["O", 0.7544, 0.6902, 0.9063], ["Ti", 0.8628, 0.9975, 0.9411], ["O", 0.1191, 0.981, 0.6957], ["O", 0.1804, 0.4026, 0.7836], ["Ti", 0.2793, 0.4601, 0.9389], ["O", 0.3005, 0.8078, 0.9183], ["O", 0.6385, 0.3055, 0.6565], ["O", 0.2921, 0.1593, 0.9611], ["O", 0.8985, 0.1845, 0.6537], ["B", 0.8633, 0.6709, 0.8966], ["N", 0.036, 0.0728, 0.9592], ["N", 0.4403, 0.7237, 0.8745], ["O", 0.1909, 0.6368, 0.7502], ["O", 0.9246, 0.3408, 0.7095], ["O", 0.9671, 0.1298, 0.6965], ["Ti", 0.015, 0.5199, 0.7277], ["O", 0.4108, 0.6193, 0.8251], ["O", 0.7253, 0.8275, 0.9587], ["O", 0.4077, 0.4945, 0.8688], ["Ti", 0.361, 0.5036, 0.6768], ["O", 0.9974, 0.1955, 0.7485], ["O", 0.7734, 0.1674, 0.763], ["O", 0.7424, 0.8856, 0.8555], ["O", 0.0558, 0.6756, 0.7014], ["O", 0.8862, 0.6898, 0.6538], ["B", 0.4235, 0.6133, 0.8554], ["O", 0.9641, 0.0027, 0.6536], ["N", 0.46, 0.1182, 0.8421], ["O", 0.0674, 0.5768, 0.8752], ["Ti", 0.6762, 0.7936, 0.6953], ["O", 0.1067, 0.0491, 0.848], ["O", 0.5745, 0.3398, 0.7191], ["O", 0.1029, 0.8189, 0.811], ["O", 0.3672, 0.1267, 0.6986], ["Ti", 0.3184, 0.9201, 0.8254], ["O", 0.6692, 0.8286, 0.6578], ["O", 0.1964, 0.5262, 0.9124], ["Ti", 0.0017, 0.4841, 0.9109], ["O", 0.0991, 0.5898, 0.8198], ["O", 0.8038, 0.1282, 0.9573], ["O", 0.0328, 0.4988, 0.6548], ["Ti", 0.9824, 0.7835, 0.6846], ["N", 0.8061, 0.6182, 0.9614], ["O", 0.8729, 0.6075, 0.8161], ["Ti", 0.6425, 0.1028, 0.9357], ["N", 0.1917, 0.5197, 0.7023], ["Ti", 0.357, 0.473, 0.7933], ["B", 0.8914, 0.576, 0.9457], ["B", 0.6685, 0.0789, 0.782], ["O", 0.9237, 0.9832, 0.9056], ["O", 0.7445, 0.3581, 0.8472], ["B", 0.9411, 0.0966, 0.667], ["O", 0.6697, 0.1128, 0.8575], ["O", 0.8326, 0.7791, 0.7033], ["O", 0.9652, 0.5118, 0.9571], ["Ti", 0.1007, 0.6595, 0.785], ["O", 0.2814, 0.059, 0.8024], ["O", 0.5862, 0.2201, 0.91], ["Ti", 0.4655, 0.7908, 0.7979], ["Ti", 0.0387, 0.0703, 0.7326], ["O", 0.2152, 0.1226, 0.7474], ["O", 0.9288, 0.7308, 0.871], ["O", 0.4706, 0.5388, 0.9588], ["O", 0.6484, 0.9868, 0.9082], ["O", 0.8276, 0.5151, 0.7261], ["Ti", 0.3748, 0.2656, 0.7284], ["B", 0.2443, 0.0659, 0.6812], ["O", 0.5752, 0.5289, 0.801], ["O", 0.1962, 0.8218, 0.9614], ["Ti", 0.6031, 0.9066, 0.8694], ["B", 0.5568, 0.4326, 0.7801], ["Ti", 0.2185, 0.7003, 0.6779], ["O", 0.2182, 0.2769, 0.9296], ["O", 0.4977, 0.0178, 0.6556], ["Ti", 0.2867, 0.1631, 0.836], ["O", 0.4896, 0.6432, 0.7051], ["N", 0.4997, 0.915, 0.8318], ["B", 0.1831, 0.1669, 0.9493], ["O", 0.4833, 0.497, 0.654], ["N", 0.9674, 0.4679, 0.7674], ["Ti", 0.5692, 0.2578, 0.868], ["O", 0.3329, 0.6486, 0.6545], ["O", 0.2586, 0.1015, 0.6528], ["N", 0.2319, 0.8236, 0.8586], ["O", 0.3898, 0.2683, 0.8728], ["Ti", 0.7087, 0.47, 0.8192], ["O", 0.9279, 0.293, 0.8179], ["O", 0.1877, 0.3576, 0.6558], ["O", 0.6025, 0.9379, 0.7773], ["Ti", 0.5452, 0.1585, 0.68], ["Ti", 0.8048, 0.1381, 0.7228], ["Ti", 0.6621, 0.6161, 0.9402], ["B", 0.4593, 0.4083, 0.8648], ["Ti", 0.119, 0.9391, 0.7777], ["O", 0.6628, 0.148, 0.7065], ["Ti", 0.0474, 0.3741, 0.6774], ["O", 0.3178, 0.3512, 0.7062], ["O", 0.6457, 0.3821, 0.7815], ["O", 0.1771, 0.8143, 0.6556], ["Ti", 0.9338, 0.9961, 0.8662], ["Ti", 0.044, 0.6939, 0.8454], ["O", 0.1619, 0.4114, 0.9676], ["B", 0.7021, 0.4249, 0.7244], ["O", 0.5887, 0.4282, 0.9264], ["O", 0.3119, 0.803, 0.7921], ["N", 0.9059, 0.59, 0.9146], ["O", 0.7246, 0.9485, 0.7175], ["B", 0.2762, 0.777, 0.9482], ["O", 0.4221, 0.6431, 0.7682], ["O", 0.6558, 0.2902, 0.9573], ["O", 0.883, 0.3191, 0.8957], ["Ti", 0.9813, 0.317, 0.7799], ["O", 0.5921, 0.4469, 0.8555], ["O", 0.9391, 0.1567, 0.8628], ["Ti", 0.3381, 0.6527, 0.7295]]}, "definitions": "The barrier for holes is the channel's valence edge less the insulator's, and that for electrons is the insulator's conduction edge less the channel's. By our own rule, the glass's valence edge passes over one filled level for every 20 anions, which in oxides usually puts it 0.2 to 0.7 eV under the highest, and with nitrogen can put it further. Its conduction edge passes over up to as many empty levels that are spread over fewer than ten atoms.", "run_times": ["r²SCAN and HSE06 on the channel's crystal (4 atoms): 11 s on 16 vCPUs (Intel Xeon).", "melt, quench and vibrations of the glass with PET-MAD, 6 runs (111 atoms): 938 to 2,331 s each on 4 vCPUs (AMD EPYC, Intel Xeon).", "r²SCAN relaxation of the glass in the DFT code, 6 runs (111 atoms): 244 to 857 s each on 16 vCPUs (AMD EPYC, Intel Xeon).", "levels of the glass in the DFT code, once with HSE06 and twice with dielectric-dependent PBE0, 6 runs (111 atoms): 307 to 549 s each on 16 vCPUs (AMD EPYC, Intel Xeon).", "melt and quench of the insulator on the channel with PET-MAD, 10 runs (295 atoms): 966 to 1,908 s each on 16 vCPUs (AMD EPYC, Intel Xeon).", "r²SCAN relaxation of the stack in the DFT code, 10 runs (385 atoms): 382 to 1,421 s each on 16 vCPUs (AMD EPYC, Intel Xeon)."]}